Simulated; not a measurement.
{"series": "Ions by the loss of H from MH3(OH2), in the gas", "what_changes": "the central atom, M", "about": "These values are gathered from the members' own records, and the series may have further members that aren't given here. A pair of members is compared in the methods that have both. The methods disagree on it if two put it in opposite orders, each by more than any stated margin, and it's otherwise too close to tell if one is within that margin. Signs are counted likewise. A percentage is null where the mean size is within the margin. Agreement between methods doesn't show that they're right.", "quantities": [{"quantity": "the threshold at 0 K of dissociative attachment, with the electron on what is lost, in eV"}, {"quantity": "the threshold at 0 K of dissociative ionisation, in eV", "methods_and_checks": ["A threshold is the least energy that an electron has to bring for the parts at rest, with no barrier or resonance calculated, and a negative one means that the step gives out energy. Single points in PySCF, in a triple-zeta basis with diffuse functions (quadruple zeta for CCSD(T)), on ωB97X-D3(BJ) structures, with a shared spin–orbit shift and, unless the value is vertical, zero-point energy. A member may never have been made. Each ion has the lowest form that any start reached. Other isomers weren't searched for, and may lie lower. The check that follows covers only the members that are marked as within it. On 16 measured thresholds of dissociative ionisation (of halomethanes, three hydrides and three carbonyls), ωB97M-V is off by a mean of 0.25 eV (2.1%), which passes the limit of 3% that was set beforehand, as do its trends."], "members": [{"member": "e⁻ + BH3(OH2) → BH2(OH2)⁺ + H + 2 e⁻", "ωB97M-V": 9.94, "PBE0-D3(BJ)": 9.93, "r²SCAN-D4": 9.99, "B2GP-PLYP-D3(BJ)": 9.85, "CCSD(T)": 9.97}, {"member": "e⁻ + AlH3(OH2) → AlH2(OH2)⁺ + H + 2 e⁻", "ωB97M-V": 9.25, "PBE0-D3(BJ)": 9.22, "r²SCAN-D4": 9.3, "B2GP-PLYP-D3(BJ)": 9.18, "CCSD(T)": 9.31}, {"member": "e⁻ + GaH3(OH2) → GaH2(OH2)⁺ + H + 2 e⁻", "ωB97M-V": 9.24, "PBE0-D3(BJ)": 9.18, "r²SCAN-D4": 9.31, "B2GP-PLYP-D3(BJ)": 9.16, "CCSD(T)": 9.3}, {"member": "e⁻ + InH3(OH2) → InH2(OH2)⁺ + H + 2 e⁻", "ωB97M-V": 8.89, "PBE0-D3(BJ)": 8.79, "r²SCAN-D4": 8.88, "B2GP-PLYP-D3(BJ)": 8.76, "CCSD(T)": 8.9}], "agreement": {"margin": 0.05, "all methods": {"on_each_member's_sign": {"agree": 4, "disagree": 0}, "on_each_pair's_order": {"agree": 5, "disagree": 0, "too_close_to_tell": 1}}, "PBE0-D3(BJ) against ωB97M-V": {"on_each_member's_sign": {"agree": 4, "disagree": 0}, "on_each_pair's_order": {"agree": 5, "disagree": 0, "too_close_to_tell": 1}, "mean_difference": -0.05, "mean_absolute_difference_as_percent_of_the_mean_size": 0.5, "mean_absolute_difference_in_changes_between_members_as_percent_of_their_mean_size": 9.5}, "r²SCAN-D4 against ωB97M-V": {"on_each_member's_sign": {"agree": 4, "disagree": 0}, "on_each_pair's_order": {"agree": 5, "disagree": 0, "too_close_to_tell": 1}, "mean_difference": 0.04, "mean_absolute_difference_as_percent_of_the_mean_size": 0.5, "mean_absolute_difference_in_changes_between_members_as_percent_of_their_mean_size": 7.6}, "B2GP-PLYP-D3(BJ) against ωB97M-V": {"on_each_member's_sign": {"agree": 4, "disagree": 0}, "on_each_pair's_order": {"agree": 5, "disagree": 0, "too_close_to_tell": 1}, "mean_difference": -0.0925, "mean_absolute_difference_as_percent_of_the_mean_size": 1.0, "mean_absolute_difference_in_changes_between_members_as_percent_of_their_mean_size": 6.0}, "CCSD(T) against ωB97M-V": {"on_each_member's_sign": {"agree": 4, "disagree": 0}, "on_each_pair's_order": {"agree": 5, "disagree": 0, "too_close_to_tell": 1}, "mean_difference": 0.04, "mean_absolute_difference_as_percent_of_the_mean_size": 0.4, "mean_absolute_difference_in_changes_between_members_as_percent_of_their_mean_size": 5.7}}}, {"quantity": "the threshold at 0 K of dissociative attachment, with the electron on what remains, in eV"}]}